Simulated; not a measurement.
{"formula": "C8H7ClO2S", "space_group": "P2_1/c", "property": "electric field gradients and quadrupole couplings", "method": {"name": "r²SCAN+rVV10", "program": "dft", "known_error": "In our tests on 74 crystals, 83 quadrupole couplings of various elements lay typically 10% from the measured ones, and within 25% four times in five, though small ones can be far off."}, "notes": ["The gradients are for atoms at rest. Vzz is the tensor's principal value of largest size. A coupling is the size of eQVzz/h, for the isotope's tabulated quadrupole moment Q (Stone, IAEA, INDC(NDS)-0833, 2021). A site's number counts its element's sites in the structure's order.", "Our tests had no ²H. Where water or a CH₃, NH₃ or NH₄ group turns, a measured coupling is an average, and can be far smaller.", "The remaining notes are on the crystal's structure and ground state.", "In a crystal of molecules, the gap in r²SCAN+rVV10 was typically 35 to 45% narrower than by G₀W₀ in our tests."], "values": {"sites": {"C1": {"Vzz_1e21_V_per_m2": 2.52, "asymmetry": 0.2}, "C2": {"Vzz_1e21_V_per_m2": 2.71, "asymmetry": 0.2}, "C3": {"Vzz_1e21_V_per_m2": 3.98, "asymmetry": 0.74}, "C4": {"Vzz_1e21_V_per_m2": -2.53, "asymmetry": 0.28}, "C5": {"Vzz_1e21_V_per_m2": 2.07, "asymmetry": 0.63}, "C6": {"Vzz_1e21_V_per_m2": -3.44, "asymmetry": 0.77}, "C7": {"Vzz_1e21_V_per_m2": 2.25, "asymmetry": 0.17}, "C8": {"Vzz_1e21_V_per_m2": 2.65, "asymmetry": 0.18}, "H1": {"Vzz_1e21_V_per_m2": 2.84, "asymmetry": 0.06, "isotope": "2H", "quadrupole_coupling_size_MHz": 0.196, "highest_NQR_line_MHz": 0.15}, "H2": {"Vzz_1e21_V_per_m2": 2.83, "asymmetry": 0.07, "isotope": "2H", "quadrupole_coupling_size_MHz": 0.196, "highest_NQR_line_MHz": 0.15}, "H3": {"Vzz_1e21_V_per_m2": 2.37, "asymmetry": 0.15, "isotope": "2H", "quadrupole_coupling_size_MHz": 0.164, "highest_NQR_line_MHz": 0.129}, "H4": {"Vzz_1e21_V_per_m2": 2.68, "asymmetry": 0.04, "isotope": "2H", "quadrupole_coupling_size_MHz": 0.186, "highest_NQR_line_MHz": 0.141}, "H5": {"Vzz_1e21_V_per_m2": 2.66, "asymmetry": 0.04, "isotope": "2H", "quadrupole_coupling_size_MHz": 0.184, "highest_NQR_line_MHz": 0.14}, "H6": {"Vzz_1e21_V_per_m2": 2.83, "asymmetry": 0.06, "isotope": "2H", "quadrupole_coupling_size_MHz": 0.195, "highest_NQR_line_MHz": 0.149}, "H7": {"Vzz_1e21_V_per_m2": 2.9, "asymmetry": 0.09, "isotope": "2H", "quadrupole_coupling_size_MHz": 0.2, "highest_NQR_line_MHz": 0.155}, "O1": {"Vzz_1e21_V_per_m2": -13.2, "asymmetry": 0.31, "isotope": "17O", "quadrupole_coupling_size_MHz": 8.16, "highest_NQR_line_MHz": 2.4}, "O2": {"Vzz_1e21_V_per_m2": 12.5, "asymmetry": 0.19, "isotope": "17O", "quadrupole_coupling_size_MHz": 7.76, "highest_NQR_line_MHz": 2.31}, "S": {"Vzz_1e21_V_per_m2": -25.2, "asymmetry": 0.72, "isotope": "33S", "quadrupole_coupling_size_MHz": 42.3, "highest_NQR_line_MHz": 22.9}, "Cl": {"Vzz_1e21_V_per_m2": 34.9, "asymmetry": 0.11, "Vzz_axis": "towards a neighbouring C", "isotope": "35Cl", "quadrupole_coupling_size_MHz": 68.9, "highest_NQR_line_MHz": 34.5}}}, "structure": {"cell": {"a": 5.625, "b": 5.105, "c": 28.579, "beta": 101.73}, "sites": [["C", "4e", -0.0021, 0.0338, 0.3256], ["C", "4e", 0.0986, 0.6548, 0.8007], ["C", "4e", 0.1146, 0.7153, 0.4677], ["C", "4e", 0.131, 0.138, 0.3683], ["C", "4e", 0.2165, 0.5009, 0.4418], ["C", "4e", 0.3355, 0.7376, 0.8183], ["C", "4e", 0.3705, 0.0575, 0.3847], ["C", "4e", 0.4731, 0.6306, 0.8596], ["H", "4e", -0.0069, 0.7368, 0.7681], ["H", "4e", 0.1864, 0.5993, 0.1882], ["H", "4e", 0.2085, 0.5053, 0.0123], ["H", "4e", 0.3052, 0.1406, 0.9684], ["H", "4e", 0.3556, 0.5833, 0.4244], ["H", "4e", 0.3423, 0.1959, 0.6272], ["H", "4e", 0.4801, 0.1369, 0.4171], ["O", "4e", 0.1041, 0.2427, 0.5367], ["O", "4e", 0.2836, 0.649, 0.9958], ["S", "4e", 0.0265, 0.6429, 0.6014], ["Cl", "4e", 0.4594, 0.5204, 0.2877]], "relaxed_in": "r²SCAN+rVV10", "starting_structure": "a measured one from the Crystallography Open Database"}, "ground_state": {"method": "r²SCAN+rVV10", "program": "dft", "energy_above_hull_meV_per_atom": 198, "magnetic_order": "none"}, "notes_on_the_results": {"notes": ["Among the atoms of Cl, Vzz lies along 2 different directions.", "By Löwdin's projections, Cl's p orbital along the axis of Vzz holds 1.28 electrons, and the two across it 1.94 each on average. These counts move charge from anions to cations, so they compare only between sites with like neighbours, and to about 0.03 electron. In our tests such counts followed large changes of a gradient, but not always those of about 10%.", "The remaining notes are on the crystal's structure and ground state.", "Its volume ends 7% smaller than in the measured structure from which it began. The calculation leaves out thermal and zero-point expansion."]}, "run_times": {"this_property": ["r²SCAN+rVV10 single point with electric field gradients (76 atoms, 50 k-points): 41 s on 16 vCPUs (Intel Xeon).", "r²SCAN+rVV10 single point (76 atoms, 50 k-points): 23 s on 16 vCPUs (AMD EPYC).", "Together these used 17 vCPU-minutes."]}}